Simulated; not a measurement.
{"step": "CHC* → C2* + H*", "face": "Co(0001)", "about": "Part of a network of reactions for the thermal atomic layer deposition of Co on itself. The slab was cut from the crystal at rev-vdW-DF2's lattice (a = 2.478, c = 4.003 Å), and is 6.0 Å thick, with its lowest 50% of atoms held. It's a magnet in rev-vdW-DF2, with up to 1.7 μB on an atom, and the learned potentials that proposed its structures take no spin. In rev-vdW-DF2's tests of this slab with Cl, CO and an adatom, a finer k-mesh than the energies' moved an energy of adsorption by up to 0.02 eV (1.2%), a wider cell (where the site was the same) by 0.01 eV (0.7%), and more held layers by 0.02 eV (0.9%), where the percentages are of those energies' mean size. r²SCAN+rVV10 makes the clean slab a stronger magnet than rev-vdW-DF2 does (1.80 μB an atom against 1.67), and can stand apart on it: counted from CH₄ and H₂, it puts a C atom 0.67 eV higher, against at most 0.13 on the pure metals without spin.", "method": "Plane-wave PAW DFT in our DFT code. rev-vdW-DF2 made the structures and vibrations, from starts that learned potentials proposed, and r²SCAN+rVV10, optB88-vdW and RPBE are single points on those structures. optB88-vdW is close kin to rev-vdW-DF2, so their agreement shows little, and RPBE has no dispersion, so it binds large fragments too weakly. A star marks what is adsorbed. Each fragment is alone in its cell on a clean face, where a film that grows is crowded and rough. Energies are electronic, with no zero-point energy unless they say so. The slab is Co64, with its lowest 32 atoms held, in a cell of 0.85 nm² by 22.5 Å, with a dipole correction. Its k-mesh is 2×2 shifted for structures and 3×3 shifted for energies, which are extrapolated from a Gaussian smearing of 0.2 eV. Each energy had a search for lower electronic states. rev-vdW-DF2's also tested for a magnet, and the other methods have spin only where it found one. Wavenumbers are with the slab held still, so by the reduced mass the stretch of a bond to one of its atoms is too low, by up to about half where that atom is much the lighter. Reactants and products are each at their lowest found, and apart, from runs that aren't among those timed here. Atoms count as bonded within 1.22 times the sum of their covalent radii plus 0.1 Å, and hollows of different stacking aren't told apart.", "search": "The learned potential PET-MAD began 18 scans and 40 guesses with the bonds half made, and refined the lowest, which it also tried at 24 other places. Another learned potential climbed from 32 copies of the lowest tops. DFT tried 3 of the lowest paths, and a lower one may exist. Moves between sites and conformers are taken to be faster than the step. One calculator jumped between all these structures, which is the likely cause of any warning on its trajectory's energy.", "known_errors": ["Against 15 barriers of small molecules on Ru, Rh, Ir and NiAl, derived from measurements (three are those of functionals that match molecular beams, one of them RPBE), the mean absolute error was 0.41 eV (46% of the mean size) in rev-vdW-DF2, 0.50 (55%) in r²SCAN+rVV10, 0.35 (39%) in optB88-vdW and 0.16 (18%) in RPBE. On average rev-vdW-DF2 put the 7 from the gas 0.56 eV (77%) too low, the 5 splittings on the surface 0.29 eV (31%) too low and the 3 recombinations 0.28 eV (22%) too high. In rev-vdW-DF2, 29 differences between them of over 0.2 eV (0.87 on average) were 58% off, and 86% had the right sign. So rev-vdW-DF2 missed our pass mark (0.2 eV and 25%, with differences under 50% off and 85% right in sign). RPBE met it. Trends between faces are barely tested. No measured case had a halogen, a precursor or a large ligand, or was on Mo or a silicide.", "A random 162 steps were searched again on PET-MAD alone, about three times as hard and from another seed. In rev-vdW-DF2 its top was over 0.1 eV lower (about 14% of a typical barrier) in 24, and that much higher in 11. Only 10 of the lower ones were converged saddles that lead to the products, and those were at most 0.5 eV lower.", "As a test of the program alone, VASP made r²SCAN+rVV10 single points on the same structures for 1099 steps of smaller fragments without spin. Its barriers differed from our DFT code's by a mean 0.004 eV (0.6% of their mean size), and by at most 0.03."], "outcome": "The top is a saddle that was converged on DFT's forces, with a negative curvature along its mode. DFT relaxations from its two sides gave the structures before and after it. Those could stop at 0.05 eV/Å, so either may be a shelf and no true minimum.", "top_above_the_reactants_eV": {"rev-vdW-DF2": 1.22, "r²SCAN+rVV10": 1.28, "optB88-vdW": 1.25, "RPBE": 1.31, "range": "0.09 eV, 7% of their mean size (0.06 eV without RPBE)"}, "reaction_energy_eV": {"rev-vdW-DF2": 0.48, "r²SCAN+rVV10": 0.34, "optB88-vdW": 0.49, "RPBE": 0.53, "range": "0.19 eV, 41% of their mean size (0.15 eV without RPBE)", "signs": "agree"}, "rates": {"about": "By transition-state theory, at kT/h over the highest in free energy of the top and the two sides, with no tunnelling, diffusion or count of equivalent paths. Where two fragments meet, a constant is per site, and is to be multiplied by both coverages. The adsorbate's atoms vibrate harmonically on a rigid slab, with imaginary modes and those under 50 cm⁻¹ raised to that, which understates the entropy of what is loosely bound.", "°C": [200, 300, 400], "forward": {"rev-vdW-DF2_zero_point_change_to_the_top_eV": -0.15, "rev-vdW-DF2_prefactor_over_the_top_at_300_°C_per_s": "1.9e+13", "log10_rate_constant_per_s": {"rev-vdW-DF2": [1.8, 3.8, 5.3], "r²SCAN+rVV10": [1.1, 3.3, 4.9], "optB88-vdW": [1.4, 3.5, 5.1], "RPBE": [0.8, 3.1, 4.7], "range": [1.0, 0.7, 0.6], "range_without_RPBE": [0.7, 0.5, 0.4]}}, "backward": {"rev-vdW-DF2_zero_point_change_to_the_top_eV": -0.05, "rev-vdW-DF2_prefactor_over_the_top_at_300_°C_per_s": "2.5e+13", "log10_rate_constant_per_s": {"rev-vdW-DF2": [5.9, 7.3, 8.3], "r²SCAN+rVV10": [3.8, 5.6, 6.8], "optB88-vdW": [5.7, 7.1, 8.1], "RPBE": [5.5, 7.0, 8.0], "range": [2.1, 1.7, 1.5], "range_without_RPBE": [2.1, 1.7, 1.5]}}}, "in_rev-vdW-DF2": {"apart": {"CHC*": "C to 3 Co (×2)", "C2*": "C to 3 Co (×2)", "H*": "H to 3 Co"}, "along_the_path": {"before": {"eV_against_the_top_on_the_structures_mesh": -1.16, "parting_C2–H3_Å": 1.1, "bonded": "C to 3 Co (×2)"}, "top": {"eV_against_the_top_on_the_structures_mesh": 0.0, "parting_C2–H3_Å": 1.69, "bonded": "C to 3 Co (×2); H to 1 Co"}, "after": {"eV_against_the_top_on_the_structures_mesh": -0.72, "parting_C2–H3_Å": 2.98, "bonded": "C to 3 Co (×2); H to 3 Co"}}, "at_the_top": {"bonds_to_the_slab_Å": {"C1–Co(s)": [1.9, 2.02, 2.04], "C2–Co(s)": [1.8, 1.95, 1.98], "H3–Co(s)": [1.53]}, "own_bonds_Å": {"C1–C2": 1.34}, "bader_charge_e": -0.97, "bader_charges_e": {"C1": -0.44, "C2": -0.51, "H3": -0.02}, "work_function_eV": {"clean": 5.21, "with_it": 5.26}, "d_band_centre_of_the_bonded_atoms_when_clean_eV": -1.39, "moment_of_the_cell_μB": {"clean": 106.89, "with_it": 105.06}, "largest_move_of_a_slab_atom_Å": 0.18, "wavenumbers_cm-1": "852i 149 328 377 398 430 531 1383 1780", "structure_Å": "C1 0.00 0.00 1.35; C2 -1.17 -0.65 1.20; H3 -2.47 -1.61 1.68; Co(s) 1.29 0.75 0.18; Co(s) 0.14 -1.48 -0.02; Co(s) -1.22 0.88 -0.02; Co(s) -2.44 -1.40 0.17"}}, "run_times": ["a search for a fragment's poses with the learned potential PET-MAD (67 atoms): 78 s on 16 vCPUs (AMD EPYC).", "a search for a step's saddles with the learned potential PET-MAD (67 atoms): 287 s on 16 vCPUs (AMD EPYC).", "rev-vdW-DF2 search for a saddle and its ends in our DFT code, with the learned potential PET-MAD choosing the steps, 2 runs (67 atoms): 549 to 892 s each on 16 vCPUs (AMD EPYC).", "rev-vdW-DF2 relaxation of a slab in our DFT code (64 atoms): 82 s on 16 vCPUs (Intel Xeon).", "rev-vdW-DF2 single point on a slab in our DFT code, with a search for lower electronic states, 3 runs (64 to 67 atoms): 138 to 294 s each on 16 vCPUs (AMD EPYC, Intel Xeon).", "r²SCAN+rVV10 single point on a slab in our DFT code, with a search for lower electronic states, 2 runs (64 to 67 atoms): 241 to 320 s each on 16 vCPUs (AMD EPYC).", "optB88-vdW single point on a slab in our DFT code, with a search for lower electronic states, 2 runs (64 to 67 atoms): 140 to 277 s each on 16 vCPUs (AMD EPYC, Intel Xeon).", "RPBE single point on a slab in our DFT code, with a search for lower electronic states, 2 runs (64 to 67 atoms): 124 to 176 s each on 16 vCPUs (AMD EPYC, Intel Xeon).", "searches for saddles and their ends with a learned potential, and not DFT (67 atoms): 13 s on one shared H100.", "rev-vdW-DF2 force constants of an adsorbate by finite differences in our DFT code (67 atoms): 380 s on 16 vCPUs (AMD EPYC)."]}